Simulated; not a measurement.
{"material": "amorphous Mg₀.₅Ti₀.₅O₁.₂₉N₀.₁₄ on SiGe₃", "family": "amorphous insulators on silicon, germanium and other cubic channels", "design": {"channel": "SiGe3", "host": "Mg", "guest": "Ti", "share": 0.5, "nitrogen": 0.1}, "what": "one cell of amorphous Mg₀.₅Ti₀.₅O₁.₂₉N₀.₁₄", "formula": "Mg23Ti23N6O60", "method": "Quenched from the melt with the learned potential PET-MAD, which also gave the vibrations, and relaxed with its cell in r²SCAN (our DFT code). The gap with vibrations is from one snapshot, so its difference from the gap at rest is noisy. A gap is at Γ. It passes over one filled level for every 20 anions, and up to as many empty ones that are spread over fewer than ten atoms. The optical permittivity is from r²SCAN in VASP.", "check_against_measurements": {"summary": "This method failed its check, against internal photoemission from one group on 12 channels and photoemission from seven groups on silicon. Between channels, a change in the insulator's conduction edge over the channel's valence edge was 0.68 eV off (root mean square), where 0.5 was allowed and predicting no change gives 0.70. A change of insulator was 0.69 eV off for electrons, against 0.64, and 0.87 for holes, against 0.92. Without silica, both were about twice as far off as predicting no change. Against internal photoemission, the conduction edges of insulators other than silica lay 0.5 eV too low on silicon, on average, and 0.5 eV too high on germanium. Barriers for holes were 0.7 eV too high on average, and Al₂O₃'s and HfO₂'s on silicon 0.9 to 2.3 eV too high. Nine of the alloy channels weren't compared, SiGe among them. The channel's gap, which the barrier for electrons subtracts, is unchecked, as are the density, the permittivity and the bonds.", "properties": {}}, "caveats": ["By our own rule, a cell is partly crystallised if its cations' strongest Bragg peak is over half a perfect crystal's. Glassy ones have 0.15 to 0.4 of it, and some lie between.", "The hybrid's gaps of these glasses can miss those of real films by about 2 eV either way. Silica's is 9.9 eV against a measured 8.9 (Afanas'ev and Stesmans, 2000)."], "quench_ps": 14.1, "partly_crystallised": false, "density_g_cm3": 3.357, "optical_permittivity_zz": 4.276, "gap_ev": {"r2scan": 3.162, "hse06": 4.256, "dielectric_dependent_pbe0": 4.876, "dielectric_dependent_pbe0_with_vibrations": 4.624}, "cations": {"Mg": {"anions_around": 4.826, "median_bond_angstrom": 2.043}, "Ti": {"anions_around": 5.174, "median_bond_angstrom": 1.926}}, "largest_force_left_ev_angstrom": 0.044, "structure_from_learned_potential": {"lattice_angstrom": [[11.024, 0.0, 0.0], [0.0, 11.024, 0.0], [0.0, 0.0, 11.024]], "sites_fractional": [["O", 0.3062, 0.6416, 0.0441], ["O", 0.8025, 0.2166, 0.2125], ["O", 0.497, 0.5533, 0.1484], ["Mg", 0.4824, 0.4625, 0.3064], ["O", 0.2042, 0.5837, 0.273], ["Ti", 0.7498, 0.554, 0.4474], ["Mg", 0.2624, 0.3648, 0.5106], ["O", 0.6244, 0.1162, 0.0716], ["Ti", 0.379, 0.2049, 0.3223], ["Ti", 0.8233, 0.1043, 0.5808], ["Ti", 0.6227, 0.5228, 0.0412], ["O", 0.561, 0.3855, 0.9875], ["N", 0.7805, 0.7595, 0.7514], ["O", 0.619, 0.6074, 0.8884], ["O", 0.1713, 0.7957, 0.4129], ["Ti", 0.86, 0.0865, 0.3094], ["Mg", 0.6628, 0.2222, 0.7411], ["Ti", 0.9068, 0.3219, 0.8258], ["O", 0.6079, 0.389, 0.6906], ["Ti", 0.7822, 0.193, 0.0407], ["O", 0.8617, 0.6635, 0.9884], ["Mg", 0.8578, 0.9248, 0.0624], ["Mg", 0.5799, 0.3384, 0.5213], ["Mg", 0.4793, 0.2291, 0.0289], ["O", 0.8942, 0.444, 0.3647], ["O", 0.0011, 0.5758, 0.1613], ["O", 0.7131, 0.8905, 0.9547], ["O", 0.8587, 0.5066, 0.5789], ["Mg", 0.5291, 0.7478, 0.4679], ["O", 0.645, 0.6412, 0.546], ["N", 0.0186, 0.0295, 0.2856], ["O", 0.9219, 0.4816, 0.82], ["Mg", 0.3368, 0.454, 0.0652], ["O", 0.4657, 0.8449, 0.0887], ["N", 0.6492, 0.44, 0.3851], ["O", 0.9211, 0.3331, 0.0232], ["Ti", 0.7339, 0.7315, 0.9137], ["O", 0.3394, 0.348, 0.9149], ["Mg", 0.2479, 0.1205, 0.6111], ["N", 0.0327, 0.7675, 0.6888], ["O", 0.6702, 0.7035, 0.1089], ["Mg", 0.768, 0.3764, 0.265], ["O", 0.1806, 0.8303, 0.1724], ["O", 0.4147, 0.0623, 0.6378], ["O", 0.7606, 0.489, 0.1292], ["Ti", 0.528, 0.7351, 0.1937], ["Mg", 0.0609, 0.4682, 0.2987], ["Mg", 0.0856, 0.0737, 0.8901], ["Mg", 0.9895, 0.5258, 0.9815], ["N", 0.464, 0.9089, 0.8154], ["O", 0.3994, 0.3115, 0.1871], ["O", 0.7846, 0.6676, 0.3227], ["Ti", 0.1689, 0.6732, 0.12], ["O", 0.3085, 0.0682, 0.2323], ["Mg", 0.5579, 0.0545, 0.5165], ["Ti", 0.8468, 0.6467, 0.1653], ["O", 0.2219, 0.9354, 0.6031], ["O", 0.2533, 0.5467, 0.5203], ["Ti", 0.209, 0.352, 0.8138], ["Ti", 0.8896, 0.8993, 0.7385], ["O", 0.0641, 0.2572, 0.8543], ["O", 0.9739, 0.993, 0.6084], ["O", 0.0896, 0.6808, 0.9581], ["O", 0.9888, 0.919, 0.8755], ["Ti", 0.0453, 0.8662, 0.2903], ["Mg", 0.6119, 0.5661, 0.7047], ["O", 0.2354, 0.0983, 0.7952], ["O", 0.667, 0.186, 0.5655], ["O", 0.8879, 0.2655, 0.664], ["O", 0.3675, 0.7342, 0.5617], ["O", 0.2473, 0.1863, 0.4389], ["Ti", 0.276, 0.6657, 0.4072], ["O", 0.9522, 0.8297, 0.428], ["Mg", 0.0905, 0.1874, 0.3603], ["O", 0.2774, 0.7509, 0.7771], ["Ti", 0.2955, 0.6063, 0.6831], ["O", 0.2683, 0.2986, 0.6726], ["O", 0.7722, 0.9743, 0.2182], ["Ti", 0.0737, 0.8618, 0.5566], ["O", 0.4322, 0.6608, 0.3385], ["O", 0.4196, 0.3449, 0.429], ["O", 0.5413, 0.8866, 0.5753], ["Ti", 0.9332, 0.3641, 0.5107], ["Ti", 0.2591, 0.0094, 0.0916], ["O", 0.7609, 0.2598, 0.8828], ["N", 0.768, 0.0214, 0.7168], ["Mg", 0.6358, 0.8918, 0.727], ["O", 0.5148, 0.1166, 0.3542], ["Ti", 0.3966, 0.0767, 0.8161], ["O", 0.2166, 0.8978, 0.9491], ["O", 0.0876, 0.3764, 0.4757], ["O", 0.087, 0.3052, 0.2286], ["O", 0.7708, 0.0106, 0.444], ["O", 0.5897, 0.8389, 0.3128], ["Mg", 0.3683, 0.7865, 0.936], ["Mg", 0.9126, 0.6209, 0.7037], ["Ti", 0.3818, 0.8809, 0.6543], ["Mg", 0.7787, 0.8455, 0.3552], ["O", 0.5123, 0.1933, 0.8342], ["Mg", 0.6, 0.0165, 0.2348], ["O", 0.3912, 0.0682, 0.0004], ["Ti", 0.0752, 0.2863, 0.0685], ["O", 0.4305, 0.5444, 0.7351], ["O", 0.1499, 0.4243, 0.0211], ["O", 0.1826, 0.5087, 0.7634], ["Ti", 0.1204, 0.7976, 0.8514], ["Mg", 0.4834, 0.3791, 0.8149], ["O", 0.9288, 0.8041, 0.1791], ["O", 0.9158, 0.2018, 0.4398], ["Mg", 0.556, 0.9695, 0.9819], ["O", 0.1481, 0.1249, 0.0505], ["O", 0.8954, 0.0897, 0.0114]]}, "structure_after_r2scan": {"lattice_angstrom": [[11.116, -0.093, 0.044], [-0.093, 10.882, 0.218], [0.044, 0.218, 11.061]], "sites_fractional": [["O", 0.2958, 0.639, 0.0505], ["O", 0.797, 0.2145, 0.2136], ["O", 0.4954, 0.5515, 0.1459], ["Mg", 0.4802, 0.466, 0.3077], ["O", 0.1914, 0.5941, 0.2802], ["Ti", 0.7489, 0.5564, 0.4448], ["Mg", 0.2602, 0.3673, 0.5033], ["O", 0.6246, 0.1113, 0.0744], ["Ti", 0.3767, 0.2021, 0.3234], ["Ti", 0.8184, 0.108, 0.5777], ["Ti", 0.6248, 0.5187, 0.0461], ["O", 0.5724, 0.3766, 0.9941], ["N", 0.7777, 0.7585, 0.7485], ["O", 0.6207, 0.6033, 0.8911], ["O", 0.1706, 0.8061, 0.4151], ["Ti", 0.8583, 0.0843, 0.3108], ["Mg", 0.6695, 0.2272, 0.7386], ["Ti", 0.9121, 0.321, 0.8243], ["O", 0.612, 0.3955, 0.6898], ["Ti", 0.7817, 0.1939, 0.0405], ["O", 0.863, 0.6635, 0.9856], ["Mg", 0.8528, 0.9224, 0.0662], ["Mg", 0.5727, 0.343, 0.5252], ["Mg", 0.4769, 0.2253, 0.0342], ["O", 0.8917, 0.4455, 0.363], ["O", 0.0027, 0.5703, 0.1542], ["O", 0.7144, 0.8905, 0.9516], ["O", 0.8596, 0.5099, 0.5744], ["Mg", 0.5221, 0.7505, 0.4677], ["O", 0.6495, 0.6508, 0.5379], ["N", 0.0171, 0.0312, 0.2915], ["O", 0.9276, 0.4831, 0.8156], ["Mg", 0.3272, 0.4502, 0.0627], ["O", 0.4651, 0.8356, 0.0859], ["N", 0.6468, 0.4441, 0.3853], ["O", 0.9213, 0.3332, 0.0184], ["Ti", 0.7349, 0.7304, 0.913], ["O", 0.3481, 0.3441, 0.9165], ["Mg", 0.2525, 0.1248, 0.6132], ["N", 0.0309, 0.768, 0.6874], ["O", 0.6734, 0.7026, 0.109], ["Mg", 0.7649, 0.3719, 0.2717], ["O", 0.1833, 0.8399, 0.1708], ["O", 0.4149, 0.0637, 0.6383], ["O", 0.7625, 0.486, 0.1327], ["Ti", 0.5311, 0.7308, 0.1934], ["Mg", 0.0572, 0.4662, 0.296], ["Mg", 0.0978, 0.0688, 0.8922], ["Mg", 0.9934, 0.5222, 0.9771], ["N", 0.4638, 0.9075, 0.8169], ["O", 0.3939, 0.3099, 0.1868], ["O", 0.7879, 0.6689, 0.3166], ["Ti", 0.1602, 0.6793, 0.1213], ["O", 0.3099, 0.0653, 0.233], ["Mg", 0.5581, 0.0569, 0.5158], ["Ti", 0.8503, 0.6442, 0.1618], ["O", 0.2172, 0.9397, 0.6159], ["O", 0.2523, 0.5478, 0.5233], ["Ti", 0.2203, 0.335, 0.8116], ["Ti", 0.8887, 0.9029, 0.7362], ["O", 0.0641, 0.2527, 0.8501], ["O", 0.968, 0.9957, 0.6006], ["O", 0.0903, 0.6828, 0.9554], ["O", 0.9907, 0.9232, 0.8667], ["Ti", 0.0442, 0.8669, 0.293], ["Mg", 0.6183, 0.5753, 0.7019], ["O", 0.2433, 0.1196, 0.8], ["O", 0.6646, 0.1902, 0.5644], ["O", 0.8847, 0.2669, 0.662], ["O", 0.3611, 0.7412, 0.5582], ["O", 0.244, 0.1845, 0.4386], ["Ti", 0.2723, 0.6708, 0.4091], ["O", 0.9492, 0.8237, 0.4287], ["Mg", 0.0854, 0.1893, 0.3685], ["O", 0.278, 0.7475, 0.777], ["Ti", 0.2983, 0.6033, 0.6851], ["O", 0.28, 0.3041, 0.6651], ["O", 0.7763, 0.9666, 0.2243], ["Ti", 0.0717, 0.8667, 0.5555], ["O", 0.4276, 0.6565, 0.3395], ["O", 0.4176, 0.3432, 0.4273], ["O", 0.5395, 0.8866, 0.5778], ["Ti", 0.9315, 0.367, 0.51], ["Ti", 0.2595, 0.0043, 0.0975], ["O", 0.7651, 0.2564, 0.8797], ["N", 0.7679, 0.024, 0.7179], ["Mg", 0.6341, 0.8922, 0.7273], ["O", 0.5133, 0.1154, 0.3529], ["Ti", 0.4013, 0.0779, 0.8182], ["O", 0.2154, 0.9026, 0.9396], ["O", 0.086, 0.3743, 0.4706], ["O", 0.0812, 0.3028, 0.2291], ["O", 0.7627, 0.0104, 0.4459], ["O", 0.5873, 0.8367, 0.3117], ["Mg", 0.3631, 0.7851, 0.9376], ["Mg", 0.9082, 0.6233, 0.6985], ["Ti", 0.3801, 0.8831, 0.6571], ["Mg", 0.7729, 0.8408, 0.3671], ["O", 0.5196, 0.191, 0.8327], ["Mg", 0.6054, 0.0174, 0.2396], ["O", 0.3929, 0.0632, 0.0012], ["Ti", 0.0707, 0.2782, 0.071], ["O", 0.4379, 0.5513, 0.7333], ["O", 0.1507, 0.414, 0.0187], ["O", 0.1921, 0.4983, 0.7688], ["Ti", 0.1217, 0.8003, 0.8439], ["Mg", 0.4942, 0.3841, 0.8209], ["O", 0.9405, 0.8009, 0.1727], ["O", 0.9102, 0.2042, 0.4379], ["Mg", 0.5578, 0.9669, 0.9837], ["O", 0.1493, 0.1208, 0.0529], ["O", 0.8949, 0.0904, 0.0196]]}, "run_times": ["r²SCAN and HSE06 on the channel's crystal in our DFT code (8 atoms): 227 s on 16 vCPUs (AMD EPYC).", "melt, quench and vibrations of the glass with PET-MAD, 6 runs (112 atoms): 2,342 to 2,683 s each on 4 vCPUs (AMD EPYC).", "r²SCAN relaxation of the glass in our DFT code, 6 runs (112 atoms): 168 to 383 s each on 16 vCPUs (AMD EPYC, Intel Xeon).", "levels of the glass in our DFT code, once with HSE06 and twice with dielectric-dependent PBE0, 6 runs (112 atoms): 329 to 801 s each on 16 vCPUs (AMD EPYC, Intel Xeon).", "melt and quench of the insulator on the channel with PET-MAD, 10 runs (244 atoms): 543 to 1,550 s each on 16 vCPUs (AMD EPYC, Intel Xeon).", "r²SCAN relaxation of the stack in our DFT code, 10 runs (244 atoms): 250 to 735 s each on 16 vCPUs (AMD EPYC, Intel Xeon)."]}